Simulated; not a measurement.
{"formula": "K2CrCl4", "space_group": "I4/mmm", "property": "relaxed structure and formation energy", "method": {"name": "r²SCAN+U+rVV10 (U = 1 eV on Cr)", "program": "dft", "known_error": "On oxides and halides with a U in our tests, it missed measured formation enthalpies by 0.03 eV per atom and volumes by 2% on average. Its competing phases and elements may have used any of our builds. Put on one zero, their energies agreed within 0.13 meV per atom in nine of ten, but about one magnetic run in fifty ended in another state."}, "notes": ["A learned potential took the relaxation's first steps, and DFT finished it. No distortion of lower symmetry was looked for, except any that an order of spins or orbitals brings, so the crystal may be unstable against one.", "The hull is built from a list of measured and predicted phases of these elements, in the same method. Most of those were relaxed by a learned potential and then loosely by DFT, which in a few left the potential's cell as it was.", "The energies of the metals with a U, and of O₂, F₂ and Cl₂, each have a shift that is fitted to measured formation enthalpies.", "The states at the Fermi level are averaged over about 0.1 eV.", "A label such as Cl1 counts that element's sites, in the structure's order.", "The formation energy is relative to bcc K, Cr's fitted energy and Cl₂'s fitted energy.", "r²SCAN+U+rVV10 can choose the wrong magnetic order, or give one to a crystal that really has none."], "caution": "Some of these results are doubtful; see the notes after them.", "structure": {"cell": {"a": 4.962, "c": 15.163}, "sites": [["K", "4e", 0, 0, 0.3621], ["Cr", "2a", 0, 0, 0], ["Cl", "4c", 0, 0.5, 0], ["Cl", "4e", 0, 0, 0.1604]], "relaxed_in": "r²SCAN+U+rVV10 (U = 1 eV on Cr)", "before_relaxation": {"source": "a calculated one from the Alexandria database", "space_group": "I4/mmm", "cell": {"a": 5.005, "c": 15.511}, "sites": [["K", "4e", 0, 0, 0.3606], ["Cr", "2a", 0, 0, 0], ["Cl", "4c", 0, 0.5, 0], ["Cl", "4e", 0, 0, 0.1583]]}}, "values": {"formation_energy_eV_per_atom": -1.864, "energy_above_hull_meV_per_atom": 21, "band_gap_eV": 0.0, "states_at_fermi_level_per_eV_per_atom": 0.1, "unenhanced_sommerfeld_coefficient_mJ_per_K2_per_mol_of_atoms": 0.24, "density_g_per_cm3": 2.42, "volume_Å3_per_atom": 26.66, "magnetic_order": "ferromagnetic", "kind_of_order_is_decided_in_this_method": false, "net_moment_μB_per_formula_unit": 4.0, "dimensions_of_bonding": 3, "is_polar": false, "nearest_neighbours_Å": {"Cr–Cl": 2.43, "K–Cl": 3.06}, "neighbours": {"K": "9 Cl (1 at 3.06, 4 at 3.24 and 4 at 3.52 Å)", "Cr": "6 Cl (2 at 2.43 and 4 at 2.48 Å) [CrCl₆ octahedron]", "Cl1": "2 Cr at 2.48 Å (180° apart) and 4 K at 3.24 Å", "Cl2": "1 Cr at 2.43 Å and 5 K (1 at 3.06 and 4 at 3.52 Å)"}, "lowest_mixture_of_other_formulas": [{"formula": "KCrCl3", "space_group": "P2_1/c", "share_of_atoms": 0.714, "formation_energy_eV_per_atom": -1.746, "structure_is_from": "our own calculations"}, {"formula": "KCl", "space_group": "Fm-3m", "share_of_atoms": 0.286, "formation_energy_eV_per_atom": -2.232, "structure_is_from": "the Materials Project"}], "energy_above_that_mixture_meV_per_atom": 21}, "measured": ["Measured on K2CrCl4 (phase not stated): formation enthalpy -303.6 kcal/mol."], "notes_on_the_results": {"notes": ["Through its 6 Cl, Cr shares corners with 4 Cr (Cr–Cl–Cr 180°). That count leaves out K.", "Another structure of this formula, one built by analogy with a form of Rb₂CrCl₄, in space group Cmce, lies 10 meV per atom below the crystal. That structure has a formation energy of −1.874 eV per atom and 26.9 Å³ per atom, and is listed with 14 atoms in its primitive cell. On its own mesh of k-points, that structure's gap is 1.2 eV in r²SCAN+U+rVV10 (a full calculation may find another magnetic order, and a gap that differs by about 1 eV).", "The relaxed crystal is itself among the listed phases, one built by analogy with a form of Rb₂CrCl₄.", "The magnetic order is undecided, since the lowest states are too close to rank with confidence.", "The Cr ions lie on a symmetry axis and, by a rough count from the net moment, may have their d level partly filled, and no run started from a Jahn–Teller distortion that alternates from ion to ion. So r²SCAN+U+rVV10 could have missed a gap that needs such a distortion, or an order of the orbitals or charges.", "Occupations of the d shells' natural orbitals, out of 1 for each spin, with U = 1 eV on Cr: Cr, majority 0.99 × 3, 0.82, 0.45 and minority 0.14, 0.11, 0.05 × 2, 0.04.", "The electrons with a U may settle in several states, and this is the lowest that a search found in this cell.", "Its electrons could fill whole bands, but these overlap the next by at least 1.15 eV.", "The crystal comes out as a metal with its U, which suits insulators: a U favours moments, and an order of charges or orbitals that would open a gap can be missed."]}, "run_times": {"relaxation_and_ground_state": ["The learned potential PET-OMat, first guess at the structure, which DFT may not use (7 atoms): 11 s on 4 vCPUs (Intel Xeon).", "r²SCAN+U+rVV10 single point, 8 runs (7 atoms, spin-polarised): from 8 s (32 k-points, light settings) to 14 s (288 k-points, light settings) on 4 vCPUs (Intel Xeon), summing to 85 s.", "r²SCAN+U+rVV10 single point, 7 runs (spin-polarised): from 8 s (14 atoms, 100 k-points, light settings) to 61 s (28 atoms, 128 k-points, light settings) on 16 vCPUs (Intel Xeon), summing to 2.2 min.", "r²SCAN+U+rVV10 search for the lowest filling of the orbitals, 2 runs (7 atoms, 16 k-points, spin-polarised, light settings): 12 to 15 s each on 4 vCPUs (Intel Xeon).", "r²SCAN+U+rVV10 relaxation, 3 runs (spin-polarised, 5 steps): from 9 s (7 atoms, 243 k-points) to 22 s (7 atoms, 512 k-points) on 16 vCPUs (Intel Xeon), summing to 51 s.", "r²SCAN+U+rVV10 single point with band energies, 3 runs (7 atoms, 512 k-points, spin-polarised): from 9 s (bands at 14 k-points) to 23 s (bands at 127 k-points) on 16 vCPUs (Intel Xeon), summing to 45 s.", "Together these used 69 vCPU-minutes."]}}